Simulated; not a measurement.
{"step": "AlH(CH3)2* → Al(CH3)2* + H*", "covered_by": "Al*, 24 in the cell, or 17.5 a nm²", "face": "γ-TiAl(110)", "about": "Part of a network of reactions for the thermal atomic layer deposition of TiAl on itself. The slab was cut from the crystal at rev-vdW-DF2's lattice (a = 2.808, c = 4.064 Å), and is 8.4 Å thick, with its lowest 57% of atoms held and Al outermost. Its indices are those of the usual four-atom cell, whose a is √2 times that one. In rev-vdW-DF2 it had the lowest surface energy, by only 1 to 3%, of 8 endings of 5 low-index faces that aren't polar, each in its smallest cell, at chemical potentials midway between those of the film's equilibria with its two neighbouring solids. In rev-vdW-DF2's tests of this slab with Cl, CO and an adatom, a finer k-mesh than the energies' moved an energy of adsorption by up to 0.02 eV (1.3%), a wider cell (where the site was the same) by 0.02 eV (1.4%), and more held layers by 0.09 eV (6.0%), where the percentages are of those energies' mean size. The film is taken to be this form of the crystal, though it may grow in another, or be amorphous. The clean slab has no moment in rev-vdW-DF2, but r²SCAN+rVV10 has a magnetic state that is 5 meV an atom lower, which isn't used.", "method": "Plane-wave PAW DFT in our DFT code. rev-vdW-DF2 made the structures and vibrations, from starts that learned potentials proposed, and r²SCAN+rVV10, optB88-vdW and RPBE are single points on those structures. optB88-vdW is close kin to rev-vdW-DF2, so their agreement shows little. RPBE has no dispersion, so it binds large fragments too weakly, to the slab and to each other. A star marks what is adsorbed. Energies are electronic, with no zero-point energy unless they say so. PET-MAD ran with D3 dispersion. The slab is Al48Ti36, with its lowest 48 atoms held, in a cell of 1.37 nm² by 27.5 Å, with a dipole correction. Its k-mesh is 2×2 shifted for structures and 3×3 for energies, which are extrapolated from a Gaussian smearing of 0.2 eV. Each energy had a search for lower electronic states. rev-vdW-DF2's also tested for a magnet, and the other methods have spin only where it found one. In a bond or a structure the slab's atoms are marked (s) and the layer's (l), and z is from the slab's highest atom under the layer alone. Atoms count as bonded within 1.22 times the sum of their covalent radii plus 0.1 Å, and hollows of different stacking aren't told apart. Wavenumbers are with the slab held still, so by the reduced mass the stretch of a bond to one of its atoms is too low, by up to about half where that atom is much the lighter. The layer is held still too, so the stretch of a heavy atom's bond to one of its light atoms can be several times too low. The layer serves as the surface. Its atoms stay near their places in the lowest arrangement found in which all touch the slab, and none of the slab's moves by over about 1.8 Å. Each energy is taken against that layer alone. Whatever the equation names is added to the whole layer. Whether such a layer would form, or last at a process's temperature, isn't tested here. Each reactant and product is at its lowest found, in a cell of its own with the whole layer.", "the_layer_alone_in_rev-vdW-DF2": {"copies_by_their_bonds": {"Al to 4 Al and 1 Ti": 12, "Al to 1 Al": 12}, "contacts_of_bonding_length_between_copies": {"Al–Al": 72}}, "search": "The learned potential PET-MAD began 18 scans and 40 guesses with the bonds half made, and refined the lowest. DFT tried 3 of its lowest paths, and a lower one may exist. Moves between sites are taken to be faster than the step.", "known_errors": ["Against 15 barriers of small molecules on Ru, Rh, Ir and NiAl, derived from measurements (three are those of functionals that match molecular beams, one of them RPBE), the mean absolute error was 0.41 eV (46% of the mean size) in rev-vdW-DF2, 0.50 (55%) in r²SCAN+rVV10, 0.35 (39%) in optB88-vdW and 0.16 (18%) in RPBE. On average rev-vdW-DF2 put the 7 from the gas 0.56 eV (77%) too low, the 5 splittings on the surface 0.29 eV (31%) too low and the 3 recombinations 0.28 eV (22%) too high. In rev-vdW-DF2, 29 differences between them of over 0.2 eV (0.87 on average) were 58% off, and 86% had the right sign. So rev-vdW-DF2 missed our pass mark (0.2 eV and 25%, with differences under 50% off and 85% right in sign). RPBE met it. Trends between faces are barely tested. No measured case had a halogen, a precursor or a large ligand, or was on Mo or a silicide.", "In all 26 whole reactions that were checked against tabulated enthalpies (of metal halides, carbonyls and RuO₄), all four methods put the way from the gaseous precursor to the film too far uphill, by a mean 1.6 to 1.9 eV a molecule (47% to 57% of the mean size). Their spread doesn't show this error, and how it's shared among the steps is unknown.", "That check is of clean faces. Among spectators only two values were checked, water's binding among O on Ru and CO's barrier to burning among O on Rh (with 0.44 of a layer, against the measured 0.5), and the mean absolute error was 0.18 eV (20% of the mean size) in rev-vdW-DF2, 0.33 (37%) in r²SCAN+rVV10, 0.18 (21%) in optB88-vdW and 0.27 (30%) in RPBE. These are too few for a pass.", "A lower arrangement may exist. A fragment that is no step's reactant has seldom had such a start.", "Of 161 random states and tops on covered faces, a search twice as long from another seed found one lower by over 0.1 eV for 29 (18%), by 1.12 eV at most, and only a higher one for 25. It found one for 1 of the 2 that had none.", "In 14 random cases with no spin in the narrower cells, VASP's r²SCAN+rVV10 gave the saddles' heights over their two ends within 0.008 eV of this program's on average (1.0% of their mean size), and 0.04 eV at worst."], "outcome": "The top is a saddle that was converged on DFT's forces, with a negative curvature along its mode. DFT relaxations from its two sides gave the structures before and after it. Those could stop at 0.05 eV/Å, so either may be a shelf and no true minimum.", "top_above_the_reactants_eV": {"covered": {"rev-vdW-DF2": 0.54, "r²SCAN+rVV10": 0.59, "optB88-vdW": 0.57, "RPBE": 0.55, "range": "0.05 eV, 9% of their mean size (0.05 eV without RPBE)"}, "clean": {"rev-vdW-DF2": 0.04, "r²SCAN+rVV10": 0.02, "optB88-vdW": 0.04, "RPBE": 0.04}}, "top_above_the_free_molecule_eV": {"covered": {"rev-vdW-DF2": -0.86, "r²SCAN+rVV10": -0.94, "optB88-vdW": -0.88, "RPBE": -0.31, "range": "0.63 eV, 84% of their mean size (0.08 eV without RPBE)", "signs": "agree"}, "clean": {"rev-vdW-DF2": -1.55, "r²SCAN+rVV10": -1.79, "optB88-vdW": -1.45, "RPBE": -0.81}}, "top_above_the_products_eV": {"covered": {"rev-vdW-DF2": 0.23, "r²SCAN+rVV10": 0.24, "optB88-vdW": 0.24, "RPBE": 0.24, "range": "0.01 eV, 4% of their mean size (0.01 eV without RPBE)"}, "clean": {"rev-vdW-DF2": 0.25, "r²SCAN+rVV10": 0.22, "optB88-vdW": 0.28, "RPBE": 0.29}}, "reaction_energy_eV": {"covered": {"rev-vdW-DF2": 0.31, "r²SCAN+rVV10": 0.36, "optB88-vdW": 0.33, "RPBE": 0.31, "range": "0.05 eV, 15% of their mean size (0.05 eV without RPBE)", "signs": "agree"}, "clean": {"rev-vdW-DF2": -0.22, "r²SCAN+rVV10": -0.19, "optB88-vdW": -0.24, "RPBE": -0.26}}, "rise_of_the_top_from_the_clean_face_eV": {"rev-vdW-DF2": 0.69, "r²SCAN+rVV10": 0.85, "optB88-vdW": 0.57, "RPBE": 0.5, "range": "0.35 eV, 54% of their mean size (0.28 eV without RPBE)", "signs": "agree"}, "rates": {"about": "By transition-state theory, at kT/h over the highest in free energy of the top and the two sides, with no tunnelling, diffusion or count of equivalent paths. Where two fragments meet, a constant is per site, and is to be multiplied by both coverages. The adsorbate's atoms vibrate harmonically on a rigid slab, with imaginary modes and those under 50 cm⁻¹ raised to that, which understates the entropy of what is loosely bound. They leave out the layer's own vibrations and the entropy of its arrangements.", "°C": [200, 300, 400], "forward": {"rev-vdW-DF2_zero_point_change_to_the_top_eV": -0.09, "rev-vdW-DF2_prefactor_over_the_top_at_300_°C_per_s": "4.9e+13", "log10_rate_constant_per_s": {"rev-vdW-DF2": [8.8, 9.7, 10.4], "r²SCAN+rVV10": [8.2, 9.2, 10.0], "optB88-vdW": [8.5, 9.4, 10.1], "RPBE": [8.7, 9.6, 10.3], "range": [0.6, 0.5, 0.4], "range_without_RPBE": [0.6, 0.5, 0.4]}}, "backward": {"rev-vdW-DF2_zero_point_change_to_the_top_eV": -0.03, "rev-vdW-DF2_prefactor_over_the_top_at_300_°C_per_s": "1.9e+13", "log10_rate_constant_per_s": {"rev-vdW-DF2": [11.1, 11.6, 11.8], "r²SCAN+rVV10": [11.0, 11.5, 11.8], "optB88-vdW": [11.0, 11.4, 11.7], "RPBE": [11.0, 11.5, 11.8], "range": [0.1, 0.2, 0.1], "range_without_RPBE": [0.1, 0.2, 0.1]}}, "from_the_gas": {"about": "Of an ideal gas that is trapped at every collision, and then either leaves or takes this step, on 15 sites a nm².", "collisions_per_site_and_s_at_10_Pa": [11000.0, 9600.0, 8900.0], "log10_chance_per_collision": {"rev-vdW-DF2": [0.0, 0.0, 0.0], "r²SCAN+rVV10": [0.0, 0.0, 0.0], "optB88-vdW": [0.0, 0.0, 0.0], "RPBE": [-0.4, -0.7, -0.9], "range": [0.4, 0.7, 0.9], "range_without_RPBE": [0.0, 0.0, 0.0]}}}, "in_rev-vdW-DF2": {"apart": {"AlH(CH3)2*": "Al to 2 Al; H to 1 Al", "Al(CH3)2*": "Al to 2 Al", "H*": "H to 2 Al"}, "along_the_path": {"before": {"eV_against_the_top_on_the_structures_mesh": -0.55, "parting_Al1–H10_Å": 1.79, "bonded": "Al to 2 Al; H to 1 Al"}, "top": {"eV_against_the_top_on_the_structures_mesh": 0.0, "parting_Al1–H10_Å": 2.76, "bonded": "Al to 2 Al; H to 1 Al"}, "after": {"eV_against_the_top_on_the_structures_mesh": -0.08, "parting_Al1–H10_Å": 3.38, "bonded": "Al to 2 Al; H to 2 Al"}}, "at_the_top": {"bonds_to_the_slab_Å": {"Al1–Al(l)": [2.69, 2.81], "H10–Al(l)": [1.71]}, "own_bonds_Å": {"Al1–C2": 1.97, "Al1–C6": 1.97}, "bader_charge_e": -0.53, "bader_charges_e": {"Al1": 1.71, "C2": -0.72, "C6": -0.72}, "work_function_eV": {"the_layer_alone": 4.44, "with_it": 4.38}, "wavenumbers_cm-1": "596i 26 49 57 63 70 109 124 134 206 486 549 579 583 623 667 709 1164 1169 1339 1387 1390 1392 1401 2917 2921 2988 2989 3003 3004", "structure_Å": "Al1 0.00 0.00 5.19; C2 -1.72 0.25 6.12; H3 -1.73 -0.34 7.05; H4 -2.59 -0.04 5.52; H5 -1.84 1.31 6.41; C6 1.72 0.22 6.12; H7 1.70 -0.32 7.09; H8 2.58 -0.15 5.55; H9 1.90 1.29 6.35; H10 0.00 2.50 4.03; Al(l) 0.01 1.38 2.74; Al(l) -0.01 -1.51 2.95"}}, "doubts": ["Some of these results are doubtful; see the notes after them."], "notes_on_the_results": {"doubts": ["In rev-vdW-DF2 2 of 4 starts of AlH(CH3)2* didn't stay as they were. The lowest of those became AlH(CH3)* + CH3*, 0.15 eV above the given state, which may be short-lived.", "In rev-vdW-DF2 1 of 4 starts of Al(CH3)2* didn't stay as they were. The lowest of those became Al(CH3)* + CH3*, 0.06 eV below the given state, which may be short-lived.", "In rev-vdW-DF2 5 of 7 starts of Al(CH3)2* on the clean face didn't stay as they were. The lowest of those became Al(CH3)* + CH3*, 0.29 eV below the given state, which may be short-lived."]}, "run_times": ["a search for a fragment's layers with the learned potential PET-MAD (114 atoms): 3,559 s on 16 vCPUs (AMD EPYC).", "anneals by molecular dynamics, and relaxations with a learned potential, and not DFT (108 atoms): 106 s on one shared H100.", "relaxations with a learned potential, and not DFT (108 atoms): 1 s on one shared H100.", "rev-vdW-DF2 relaxation of a slab in our DFT code (108 atoms): 40 s on 16 vCPUs (AMD EPYC).", "rev-vdW-DF2 single point on a slab in our DFT code, with a search for lower electronic states, 4 runs (108 to 118 atoms): 56 to 735 s each on 16 vCPUs (AMD EPYC, Intel Xeon).", "a search for a fragment's poses with the learned potential PET-MAD (118 atoms): 1,473 s on 16 vCPUs (Intel Xeon).", "a search for a step's saddles with the learned potential PET-MAD (118 atoms): 812 s on 16 vCPUs (AMD EPYC).", "rev-vdW-DF2 search for a saddle and its ends in our DFT code, with the learned potential PET-MAD choosing the steps (118 atoms): 693 s on 16 vCPUs (AMD EPYC).", "r²SCAN+rVV10 single point on a slab in our DFT code, with a search for lower electronic states, 2 runs (108 to 118 atoms): 217 to 321 s each on 16 vCPUs (AMD EPYC, Intel Xeon).", "optB88-vdW single point on a slab in our DFT code, with a search for lower electronic states, 2 runs (108 to 118 atoms): 52 to 103 s each on 16 vCPUs (AMD EPYC, Intel Xeon).", "RPBE single point on a slab in our DFT code, with a search for lower electronic states, 2 runs (108 to 118 atoms): 77 to 155 s each on 16 vCPUs (Intel Xeon).", "rev-vdW-DF2 force constants of an adsorbate by finite differences in our DFT code, 2 runs (118 atoms): 380 to 591 s each on 16 vCPUs (AMD EPYC)."]}